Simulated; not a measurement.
{"film": "amorphous Ga–Zn oxide (Ga:Zn = 1:2)", "defect": "two H in an oxygen vacancy", "series": "Pairs of H in oxygen vacancies in amorphous Ga–Zn oxide (Ga:Zn = 1:2), from site to site", "method": "Plane-wave PAW DFT in our DFT code, at the one k-point (¼, ¼, ¼) and at the film's own fixed lattice. r²SCAN found the structures, with the middle of a smooth cutoff at 330 eV in the searches and then at 540 eV. HSE06, DD-PBE0 and HISS are single points at those structures, at 510 eV. DD-PBE0 has 1/ε∞ = 0.302 of exact exchange, by the film's calculated ε∞, and HISS is a double range-separated hybrid. An even number of electrons was relaxed without spin, and then tested for a lower magnetic state in r²SCAN, but in the hybrids only at saddles with a narrow gap. \"HSE06, relaxed\" is no single point, but has each structure converged again in HSE06. At each charge DFT relaxed starting structures about the site, and for a full shell that stayed there a learned potential proposed more. The lowest form at the site was taken, which needn't be the lowest in the cell. Where hops were searched, it then settled, step by step, into any lower minimum that it reaches with its electrons kept, either over less than 0.2 eV or, if that minimum is no hop away, by a way no higher than its lowest hop. Values are for the settled form unless they say otherwise. At charge 0 only forms with both H on metals were searched, and others may lie lower. At +2, which was searched less widely, the pair is H₂, or one H on metal with a hydroxyl near it. A formation energy has the Fermi level at the conduction edge, counts O from ½O₂ and H from ½H₂ at rest, and has Kumagai and Oba's correction for a charge's images. A level (q/q′) is the Fermi level at which those charges tie. Levels are counted from the same method's conduction edge in the perfect cell, with its atoms at rest, so a negative one is in the gap and a positive one in the band. That edge is at Γ, from a 2×2×2 mesh. Electrons that spread over more than a quarter of the atoms are the band's, and give no value. Atoms' shares and charges, lengths and harmonic wavenumbers are r²SCAN's. A free energy adds the ideal gas and three modes for each atom that comes or goes, and no other change in the film's vibrations or edges. To see whether the glass itself had relaxed, each full shell's form was undone, with any missing O put back in the best of up to 25 holes. A form one hop away wasn't, and may include such a gain. It's the end of one of the lowest few hops, and others may end lower. In, Ga and Zn count as bonded to O within 2.65, 2.35 and 2.5 Å, and to H within 2.45, 2.2 and 2.25. A bond to O is broken or made if it passes that by 0.15 Å on both sides. Coordinates are in Å from the O, the vacant site, the H or the middle of two H.", "film's_making": "The film is modelled by 7 cubic, periodic and stoichiometric cells of 156 atoms, with no surface and no hydrogen of their own. A learned potential cooled each from a melt, at 30 K/ps from 1,900 to 700 K, at no pressure. Most compositions were cooled more slowly, but those like this one then tend to crystallise. 1 more of this film's cells was dropped for beginning to crystallise. r²SCAN relaxed the cells to zero pressure, though a cube keeps a shear stress of about 1 GPa, and aged them: it put a vacancy (neutral, and +2) or a proton at each O, or a hydride beside each metal atom, relaxed, undid that and relaxed again, and kept any form that was over 0.04 eV lower with no O–O or metal–metal bond. A wider search can still find lower ones. A sputtered or ALD film isn't made so, and its structure may differ.", "known_errors": "At 34 sites r²SCAN's search was repeated with twice the effort and another seed. Of their 60 forms, 49 kept their energy within 0.05 eV. Seven came out lower, by up to 0.4 eV (about 30% of r²SCAN's gap), and four higher, by up to 0.75. Forms in five compositions were relaxed again in cells eight times as large, in r²SCAN at the lower cutoff and with no new search. Some bare vacancies then gave their electrons to the band, and fell by 0.4 to 1.5 eV (30% of r²SCAN's gap or more), so the small cell can hold forms that a film wouldn't. They were all three neutral ones whose filled level lay within 0.3 eV of the conduction edge, three of 13 from there to 0.7, and seven of nine at +1 within 0.6, but none of 13 deeper forms. With electrons kept at the defect, 39 levels moved by 0.05 eV (root mean square; 4% of that gap), and 81 formation energies by 0.06, but 20 others, in which more than five atoms move over 0.5 Å, by 0.18 (15%). At the same structures, 16 r²SCAN levels differed in VASP by 0.04 eV, and 40 formation energies by 0.07 (root mean squares; 3 and 5% of the gap). From each method's conduction edge, 29 levels lay on average 0.57 eV higher in r²SCAN than in the RPA with G₀W₀'s edge, and 0.40 higher in HSE06 (19 and 14% of G₀W₀'s gap). DD-PBE0's and HISS's differed from the RPA's by 2 and 5% of it (root mean squares), though their gaps are 17% wider.", "lab_check": "We found no measured thermodynamic level or formation energy of this defect in an amorphous film, so those and their trends with composition are unchecked. HSE06's gap of amorphous InGaZnO₄ is 21% under measured ones, and DD-PBE0's and HISS's are 8 to 9% over.", "cell": {"atoms": "Ga24 Zn48 O84", "side_Å": 12.67, "film's_density_g/cm³": 5.14}, "site": "cell 5, site 116 (Ga2Zn), an O that was chosen at random, apart from its cell's others", "that_O_in_the_perfect_film": {"its_metals_(and_how_many_O_each_has)": "Ga at 1.86 Å (4 O), Ga at 1.88 Å (5 O), Zn at 1.96 Å (4 O)", "Bader_charge_e": -1.31, "electron's_potential_energy_over_the_mean_at_O_eV": -0.17}, "cell's_gap_eV": {"r²SCAN": 1.56, "HSE06": 2.77, "DD-PBE0": 3.98, "HISS": 3.66, "HSE06, relaxed": 2.79}, "calculated_static_permittivity_in_the_correction": 10.6, "charges": [{"charge": "+2", "starting_structures": "31", "hydrogen_is": "one H on metal and a hydroxyl", "hydrogen": [{"nearest_O_Å": 2.523, "its_metals": "Ga at 1.59 Å (4 O), Ga at 2.11 Å (4 O)", "other_H_Å": 3.193, "Bader_charge_e": -0.45}, {"nearest_O_Å": 1.002, "next_O_Å": 1.57, "between_those_O_Å": 2.56, "nearest_O's_metals": "Ga at 1.83 Å (4 O), Zn at 1.98 Å (4 O)", "other_H_Å": 3.193, "Bader_charge_e": 0.64}], "from_the_chosen_site_Å": 1.68, "film's_change": {"furthest_move": "Zn by 1.13 Å", "move_over_0.5_Å": "6 Zn, 6 O and 1 Ga", "bonds_broken": "1 Ga–O and 6 Zn–O", "bonds_made": "1 Ga–O and 7 Zn–O"}, "atoms_within_3.5_Å_xyz": "O 0.78 0.37 1.18; H -0.79 1.14 -0.79; H 0.79 -1.14 0.79; Ga -0.96 1.05 0.80; O 0.60 -2.08 0.50; Zn -1.32 -1.93 0.03; O -1.84 -0.62 1.34; Zn 2.36 1.04 0.36; O 0.10 0.42 -3.15; O -2.00 -1.72 -1.82; Zn 1.18 0.23 2.99; O -0.38 2.94 1.47; O 3.00 0.41 -1.38; Zn -0.48 -1.67 -2.94; Ga -0.66 2.12 -2.65; O -2.61 1.81 1.38; Ga 1.83 -2.89 -0.60", "H's_wavenumbers_cm⁻¹": [2959, 1785, 1208, 917, 711, 649], "formation_energy_eV": {"r²SCAN": 3.76, "HSE06": 4.21, "DD-PBE0": 5.32, "HISS": 5.28, "HSE06, relaxed": 4.23}, "of_which_the_images'_correction_in_r²SCAN_eV": 0.43, "to_add_for_a_free_energy_eV": {"note": "Those two gases can't be in equilibrium together. In H₂, water sets a far lower potential for O, which wasn't calculated."}}, {"charge": "+1", "starting_structures": "2, of which 1 trapped their charge elsewhere in the film and 1 gave electrons to the conduction band", "no_form": "r²SCAN found none here, and the hybrids weren't tried."}, {"charge": "0", "starting_structures": "39", "hydrogen_is": "two H on metals", "hydrogen": [{"nearest_O_Å": 2.752, "its_metals": "Ga at 1.63 Å (4 O), Zn at 1.77 Å (3 O)", "other_H_Å": 2.147, "Bader_charge_e": -0.44}, {"nearest_O_Å": 2.324, "its_metals": "Ga at 1.55 Å (3 O), Zn at 1.89 Å (3 O)", "other_H_Å": 2.147, "Bader_charge_e": -0.4}], "from_the_chosen_site_Å": 0.29, "film's_change": {"furthest_move": "O by 1.32 Å", "move_over_0.5_Å": "1 O and 1 Zn", "bonds_broken": "1 Zn–O", "bonds_made": "3 Zn–O"}, "atoms_within_3.5_Å_xyz": "H 0.27 -0.60 0.85; H -0.27 0.60 -0.85; Zn 1.46 0.20 -0.19; Ga -0.77 -0.36 2.09; Ga -0.63 0.15 -2.29; O 0.46 2.73 -0.31; O -0.25 1.73 2.43; O 0.46 -1.34 -2.70; O 2.43 1.34 1.31; O 2.15 1.18 -1.89; Ga 1.02 2.58 1.45; O 2.89 -1.09 -0.60; O -2.45 0.40 2.16; O -2.38 -0.34 -2.39; O -1.79 -2.08 2.13", "H's_wavenumbers_cm⁻¹": [1980, 1694, 826, 794, 739, 556], "formation_energy_eV": {"r²SCAN": 4.15, "HSE06": 4.07, "DD-PBE0": 4.1, "HISS": 4.33, "HSE06, relaxed": 4.06}, "to_add_for_a_free_energy_eV": {"for its H, against 0.05 bar of H₂": {"100 °C": 0.64}, "note": "Those two gases can't be in equilibrium together. In H₂, water sets a far lower potential for O, which wasn't calculated."}}], "level_(+2/0)_from_the_conduction_edge_eV": {"r²SCAN": 0.2, "HSE06": -0.07, "DD-PBE0": -0.61, "HISS": -0.48, "HSE06, relaxed": -0.08}, "stable_charge_at_the_conduction_edge,_before_any_hop": {"r²SCAN": "+2", "HSE06": "0", "DD-PBE0": "0", "HISS": "0", "HSE06, relaxed": "0"}, "those_methods_agree_on_it": false, "formation_energy_of_this_site's_vacancy_with_no_H,_before_any_settling_elsewhere,_by_charge_eV": {"+2": {"r²SCAN": 4.73, "HSE06": 5.18, "DD-PBE0": 6.32, "HISS": 6.27, "HSE06, relaxed": 5.19}, "0": {"r²SCAN": 4.24, "HSE06": 4.11, "DD-PBE0": 4.21, "HISS": 4.53, "HSE06, relaxed": 4.11}}, "energy_of_filling_it_from_H₂,_for_each_H,_with_electrons_at_the_conduction_edge_eV": {"from charge 0 to 0": {"r²SCAN": -0.04, "HSE06": -0.02, "DD-PBE0": -0.06, "HISS": -0.1, "HSE06, relaxed": -0.02}, "from charge +2 to 0": {"r²SCAN": -0.29, "HSE06": -0.55, "DD-PBE0": -1.11, "HISS": -0.97, "HSE06, relaxed": -0.57}}, "note_on_the_runs": "A run of rough relaxations has up to four, with the time of all and the steps of the longest.", "run_times": ["rough r²SCAN relaxations of a search, in our DFT code, 30 runs (156 to 157 atoms): 55 to 1,875 s each on 4 vCPUs (AMD EPYC, Intel Xeon).", "relaxations with a learned potential, and not DFT, 2 runs (157 atoms): 4 to 5 s each on one shared H100.", "r²SCAN relaxation and single point, in our DFT code, 3 runs (156 to 157 atoms): 117 to 185 s each on 8 vCPUs (AMD EPYC).", "single points in HSE06, DD-PBE0, HISS, with the search for lower states, in our DFT code, 3 runs (156 to 157 atoms): 38 to 49 s each on one H100.", "HSE06 relaxation and single point, in our DFT code, 3 runs (156 to 157 atoms): 23 to 24 s each on one H100.", "r²SCAN force constants by finite differences, in our DFT code, 3 runs (156 to 157 atoms): 254 to 660 s each on 8 vCPUs (Intel Xeon).", "the molecule O₂ in each method, in our DFT code (2 atoms): 43 s on one H200.", "the molecule H₂ in each method, in our DFT code (2 atoms): 42 s on one H200.", "single points in r²SCAN, HSE06, DD-PBE0, HISS, with the search for lower states, in our DFT code (156 atoms): 116 s on one H100.", "single points in HSE06, with the search for lower states, in our DFT code (156 atoms): 42 s on one H100."]}